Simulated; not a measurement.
{"formula": "Sc6WO12", "space_group": "R-3", "property": "point defect", "of": {"defect": "Sc on W's site"}, "method": {"name": "r²SCAN supercell at one k-point, searched from several starting structures in PBEsol, relaxed in VASP, given its energies by single points in our DFT code, corrected for its size, and set against HSE06's band edges", "program": "VASP 6.6.1 for the supercells' structures, with our DFT code for their energies, our DFT code for the band edges and the permittivity, and pydefect 0.10.1 for the correction", "known_error": "This sort of defect wasn't checked systematically, but donors' levels deeper than 0.1 eV were 0.4 eV from measured ones on average, and anion vacancies' 0.6 eV; formation energies were 0.5 eV off for Schottky and Frenkel pairs, nearly all in halides, and a like calculation of neutral oxygen vacancies was 0.8 eV off. All those tests but the oxygen vacancies' had VASP's energies for the supercells, and not our DFT code's. The cells weren't relaxed again in our DFT code, which would usually change the energies only slightly."}, "notes": ["Charges from +1 to −3 were calculated, in a supercell of 114 atoms whose images lie 11.1 Å apart. There, at one mean-value k-point, away from Γ, VASP relaxed 16 defect structures with PBEsol, and then, with r²SCAN, the best at each charge that the defect held. A relaxation stops, often at its first step in the second functional, once it is predicted to gain under 4 meV more in the first or 8 meV in the second, and that gain is counted. One that runs out of steps may have up to 50 meV left. The size correction (after Kumagai and Oba) uses a static permittivity of 23 to 34 by axis.", "Where Sc has a partly filled d or f shell, its levels are less sure, since r²SCAN misplaces such a shell.", "This Sc has no valence electron left to give once the defect's charge is −3, so at +1 the further holes are on the host's atoms, some of which may have formed a new bond. Only the nearest neighbours are listed, so longer bonds may be left out. In such a compound of W, HSE06's gap may be too wide as well as too narrow, and the levels' depths err with it. The edges' error also passes into the formation energies of charged states, and of those with a shallow or localised carrier.", "The remaining notes are on the crystal's structure and ground state.", "In a wide-gap oxide of Ti, V, Nb, Ta, Mo or W, the gap in r²SCAN is typically 0 to 15% below the measured edge of absorption, by our tests."], "caution": "Some of these results are doubtful; see the notes after them.", "structure": {"cell": {"a": 9.242, "c": 8.728}, "sites": [["Sc", "18f", 0.0331, 0.2498, 0.639], ["W", "3a", 0, 0, 0], ["O", "18f", 0.0243, 0.1848, 0.8796], ["O", "18f", 0.0242, 0.2169, 0.3945]], "relaxed_in": "r²SCAN", "starting_structure": "a calculated one from the Materials Cloud three-dimensional crystals database, as copied in the data set Massive Atomic Diversity"}, "values": {"host_band_gap_eV": 4.66, "stable_charges": null, "transition_levels": [{"charges": "+1/0", "above_valence_band_eV": 1.1, "below_conduction_band_eV": 3.56}, {"charges": "0/-1", "above_valence_band_eV": null, "below_conduction_band_eV": null}, {"charges": "-1/-3", "above_valence_band_eV": null, "below_conduction_band_eV": null}], "formation_energy_with_fermi_level_at_valence_band_top_eV": {"+1": 4.09, "0": 5.19, "-1": null, "-3": 8.83}, "formation_energy_with_fermi_level_in_mid_gap_eV": 1.84, "growth_for_these_energies": {"favours_the_defect": "most", "chemical_potentials_from_elements_at_0_K_eV": {"Sc": -7.99, "W": -6.48}, "in_equilibrium_with": ["O₂ gas at 1000 K and 1 bar", "solid Sc₂O₃ from the Materials Project"]}, "opposite_growth": {"chemical_potentials_from_elements_at_0_K_eV": {"Sc": -4.95, "W": 0.0}, "in_equilibrium_with": ["elemental W", "solid Sc₂WO₆ (structure by analogy)"], "adds_to_formation_energy_eV": 3.43}, "unpaired_electrons": {"+1": 0, "0": 1, "-1": 0, "-3": 0}}, "ground_state": {"method": "r²SCAN", "program": "our DFT code", "energy_above_hull_meV_per_atom": 0, "magnetic_order": "none"}, "notes_on_the_results": {"notes": ["Aligned by the mean electrostatic potential, HSE06's valence-band top lies 0.67 eV below r²SCAN's, and its conduction-band bottom 0.47 eV above r²SCAN's, whose gap is 3.52 eV with the supercell's settings. These values leave out spin–orbit coupling, which narrows the ground state's gap by 0.07 eV. Unless it is said below, a deep level stays put while those edges move, so its depth changes by that edge's shift.", "The formation energies and levels are from single points in our DFT code with r²SCAN, at the same k-point, on the structures that VASP relaxed: the perfect cell's and the defect's at charges of +1, 0, −1, −2 and −3, and also as the trapped hole distorts it. The elements' energies are our DFT code's too, as the chemical potentials are. The structures, the spins, the orbitals that decide which states count and the relaxation that follows a capture are VASP's. So are r²SCAN's own gap and band edges above.", "At a charge of −3, it has 6 O at 2.09 Å, where W had 6 O at 1.92 Å. At a charge of 0, with one unpaired electron and 75% of the atoms' spin on two O, it has 6 O at 1.94 to 2.24 Å, where W had 6 O at 1.92 Å, and lies 0.3 Å off the site, and one O atom has moved 1.5 Å off its site. At a charge of +1, it has 6 O at 1.91 to 2.22 Å, where W had 6 O at 1.92 Å, and lies 0.4 Å off the site, and one O atom has moved 1.7 Å off its site.", "The following capture's numbers are only for information, and aren't settled, since the energy of one of its two charges isn't. At a charge of 0 the defect can capture an electron from the conduction-band bottom, which frees 3.34 eV. The atoms then move, by 2.4 amu^½ Å in mass-weighted distance, and give 1.17 eV to phonons, so the emission peaks at 2.18 eV. Of that relaxation, 0.31 eV is the correction for the cell's size, mostly for the ions' polarisation beyond it. The motion and its forces are only those within the cell. By the forces that set off that motion, the phonons' mean energy is 61 meV, and so the Huang–Rhys factor is 19. That makes the band 0.63 eV wide at half its height in the cold, and 0.69 eV at 300 K. The two states' parabolas cross 1.0 eV up, which is the classical barrier to capture without light. Any error in HSE06's gap passes into these energies. This capture is at the level (0/−1), 1.32 eV above the valence-band top and 3.34 eV below the conduction-band bottom. That isn't among the levels above, since the state at a charge of −1 misses being stable by 0.10 eV where it comes nearest. In that state, it has 6 O at 1.97 to 2.21 Å, where W had 6 O at 1.92 Å, and lies 0.3 Å off the site, and one O atom has moved 1.4 Å off its site.", "The closed shell at a charge of −1 came out unstable beside a stable open one, from whose structure it wasn't started. So a lower form or spin of it may have been missed, and its energy and levels aren't settled.", "These numbers aren't settled, and are only for information. The charges that came out stable are +1, 0 and −3. With the Fermi level at the valence-band top, the formation energy came out at 6.50 eV at a charge of −1. Counted from the valence-band top, the runs put the level (0/−3) at 1.21 eV.", "With the Fermi level at the valence-band top, the formation energy is 7.64 eV at a charge of −2. By these runs that charge is never stable.", "O₂ is taken as no richer than at 1000 K and 1 bar, and all else is at 0 K. With the Fermi level less than 1.72 eV below the conduction-band bottom its energy is below zero, so it would form until it had pushed the Fermi level back."]}, "run_times": {"this_property": ["Our DFT code, HSE06 single point with band energies (19 atoms, 3×3×3 k-mesh, bands at 6 k-points): 71 s on 16 vCPUs (AMD EPYC).", "Our DFT code, r²SCAN single point with band energies, 2 runs (19 atoms, 100 k-points): 12 s (bands at 4 k-points) and 18 s (bands at 16 k-points) on 4 vCPUs.", "Our DFT code, r²SCAN DFPT Γ-point phonons, permittivity and Born charges with their ground state (19 atoms, 54 k-points, further k-points of its own for the field's response): 31 s on 16 vCPUs (AMD EPYC).", "pydefect, finite-size charge corrections, 27 runs: 1 to 10 s each on 4 vCPUs, summing to 92 s.", "Our DFT code, r²SCAN single point, 7 runs (114 atoms, 1 k-point): from 23 s to 3.9 min (spin-polarised) on 4 vCPUs (Intel Xeon), summing to 15 min.", "Its runs, timed or not, include those on the perfect crystal, and any on an element, but not those behind its hull of competing phases."]}}